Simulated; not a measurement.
{"material": "amorphous SiO₂/largely crystalline HfO₂ with an oxide layer of 50% La and 50% Na, at 10.9×10¹⁴ cations/cm²", "family": "thinner and thicker dipole layers between amorphous silica and largely crystalline hafnia", "design": {"dopant": "Na", "codopant": "La", "share": 50, "cations": 12}, "added_cations_1e14_per_cm2": {"La": 5.44, "Na": 5.44}, "method": "Learned potentials made this structure. NEP89 quenched the two films, and PET-MAD relaxed them, and then, with every mass set to 25 u, melted the middle of the stack at 5000 K, held it at 3200 K for 4.5 ps, cooled it to 1400 K in 9 ps and then to 100 K, and relaxed it. r²SCAN at 500 eV (PAW, Γ point, dipole correction) then relaxed it for up to 12 steps, towards 0.12 eV/Å. Atoms tagged 0 stayed where the potentials put them, and those tagged 2 moved as one body. The undoped stacks' and crystalline oxides' values were calculated beforehand in the DFT code, with the same PAW files. A threshold shift is the vacuum step of a blank, which is the same stack with a layer of HfO₂, less this stack's. The blank's layer has as many cations as this one. What HSE06 adds to the blank is taken from a blank with eight. No cell was tested for whether bonds still join the silica to the hafnia.", "check_against_measurements": "At this dose the method failed its check. With La, Al and Y, mean shifts from the blank were 0.37 V off, where predicting no shift gives 0.29, though the three came out in the measured order. From the stack with no layer, which wasn't the check's zero, they were 0.20 V off. The measured values were interpolated or scaled from other doses, and the other elements and quantities are unchecked at this one. Measured with La alone, in other stacks: −55 mV for each 10¹⁴/cm² (Suarez-Segovia et al., IEEE Electron Device Letters), and −0.35 V from a cap of unknown dose (Sato et al., VLSI Symposium 2008). No measured shift was compared for Na.", "limits": "There is no silicon channel, gate metal or fixed charge, and the layer was put at the interface by hand. The potentials have no explicit long-range electrostatics. PET-MAD's energies favour large dipoles more than r²SCAN's do, so it probably exaggerates differences between layers. The slab's free faces can set its gap. The melt's height is fixed by an assumed volume for each oxide, which the added thickness mostly repeats.", "note": "This is one small glass. Its step scatters from glass to glass by 0.6 to 1.2 V, depending on the layer, so only the mean of many is a prediction. A state's shares are as the DFT code divides it among the atoms, and another division would give other shares.", "zero_of_the_shifts": "The blank only adds HfO₂ to HfO₂, which should shift nothing, yet its vacuum step lies 0.41 ± 0.05 V from that of the stack with no layer, for an unknown cause. So the zero of these shifts is unsure by about that much, and those from the blank were mostly more negative than the measured ones.", "threshold_shift_of_all_cells_V": {"mean": -1.613, "standard_error": 0.081, "cells": 126, "mean_from_the_stack_with_no_layer": -1.198}, "r2SCAN": {"vacuum_step_hafnia_less_silica_eV": -0.981, "slab_gap_eV": 3.916, "highest_filled_state_shares": {"O": 0.93, "Si": 0.04, "Hf": 0.0, "Na": 0.02, "La": 0.0}, "lowest_empty_state_shares": {"O": 0.41, "Si": 0.0, "Hf": 0.59, "Na": 0.0, "La": 0.0}, "threshold_shift_V": -0.305, "largest_force_left_eV_per_angstrom": 0.079, "dopants": {"La": {"effective_coordination_number": 5.56, "oxygen_bond_angstrom": 2.449, "share_of_its_oxygens_on_Si": 0.48, "share_of_its_oxygens_on_Hf": 0.52}, "Na": {"effective_coordination_number": 4.13, "oxygen_bond_angstrom": 2.339, "share_of_its_oxygens_on_Si": 0.86, "share_of_its_oxygens_on_Hf": 0.27}}, "Si_O_Si_bridges": 40, "oxygens_on_one_Si": 16, "O_O_bonds": 0}, "structure_from_the_learned_potentials": {"cell_angstrom": [10.5, 10.5, 30.0], "elements": "O O Si Si Si Si O Si O O O Si O O O O O O O O Si Si Si Si O O O O O O O Si O O O O O O Si O Si O O O Si Si Si Si O O Si Si Si O O O Si O O O O O O Si Si Si O O O O O O Hf O O O Hf O Hf O O Hf Hf O Hf O O O O Hf O Hf Hf O O O O O O O O O O O O O O O O Hf O O Hf Hf O Hf O O O O Hf Hf Hf O Hf Hf Hf Hf O O O O O O Hf O O O O Hf Hf O O Hf O Na Na O Na O Na O La La La La O La O O O O Na O O La O Na", "tags": "010000111110011101010010010000100010011011011011111011111011000100110000112111222221222122211122112221212111111212222112121212211211222112112121111111111111111111111111", "positions_angstrom": [[1.488, 1.186, 6.974], [3.359, 1.466, 9.679], [5.208, 3.607, 6.318], [2.001, 6.512, 8.539], [0.108, 1.765, 7.668], [2.524, 10.424, 6.748], [8.848, 2.704, 11.199], [8.908, 0.159, 14.516], [2.05, 3.384, 10.731], [6.962, 2.112, 12.859], [7.469, 10.264, 15.084], [10.142, 4.735, 7.968], [2.964, 9.984, 8.267], [7.538, 0.463, 10.634], [4.653, 9.857, 10.43], [9.885, 9.307, 14.605], [0.076, 7.246, 5.174], [2.22, 7.984, 12.516], [6.92, 10.474, 6.187], [4.508, 7.366, 11.105], [5.449, 0.636, 6.52], [6.545, 5.991, 6.46], [3.424, 4.151, 11.286], [3.738, 6.014, 6.183], [5.057, 3.62, 7.934], [6.825, 4.141, 10.036], [7.717, 6.801, 5.704], [5.443, 2.107, 5.841], [2.614, 6.814, 5.35], [1.752, 9.341, 5.816], [2.165, 7.233, 9.956], [5.653, 4.68, 8.998], [9.348, 0.839, 7.159], [1.266, 7.563, 7.543], [9.512, 9.106, 10.477], [9.539, 5.99, 7.148], [3.376, 6.123, 7.768], [4.521, 4.596, 15.188], [8.352, 4.183, 10.578], [9.103, 8.836, 6.289], [5.425, 8.692, 11.346], [0.58, 1.691, 9.229], [10.342, 3.314, 7.188], [9.029, 0.518, 12.824], [8.762, 5.508, 13.388], [9.23, 7.217, 6.104], [1.877, 1.813, 10.278], [9.919, 7.756, 15.217], [4.391, 4.706, 10.074], [9.228, 4.447, 9.256], [7.975, 1.415, 11.869], [4.172, 0.146, 9.146], [2.943, 7.096, 11.431], [8.714, 5.278, 11.731], [0.867, 7.441, 15.877], [5.528, 5.441, 17.389], [4.168, 5.481, 16.524], [7.96, 9.428, 8.384], [1.447, 0.951, 11.552], [6.874, 8.464, 10.636], [6.523, 4.466, 5.892], [3.907, 4.44, 5.755], [3.986, 0.092, 6.001], [8.049, 9.461, 10.045], [1.427, 7.761, 5.926], [8.323, 10.082, 6.957], [4.0, 3.196, 12.462], [2.818, 5.534, 11.92], [5.176, 6.732, 5.993], [1.083, 5.178, 8.579], [6.45, 5.825, 8.11], [5.37, 0.556, 8.14], [3.972, 8.157, 20.618], [4.941, 1.601, 14.854], [7.515, 4.304, 23.003], [8.728, 7.402, 16.224], [2.35, 8.078, 17.402], [9.686, 7.993, 19.938], [7.516, 8.085, 24.382], [0.521, 6.838, 22.801], [4.016, 4.309, 23.013], [5.766, 5.42, 23.286], [4.014, 8.088, 24.388], [7.139, 6.988, 19.38], [5.766, 0.176, 23.295], [0.516, 4.308, 23.012], [9.266, 1.539, 24.775], [2.864, 4.753, 17.256], [2.265, 1.544, 24.782], [4.016, 2.84, 24.406], [5.766, 1.541, 24.772], [0.528, 6.66, 20.578], [7.682, 8.928, 20.193], [1.703, 3.756, 14.148], [2.266, 9.236, 24.819], [2.266, 3.988, 24.826], [8.901, 4.024, 16.871], [6.835, 1.991, 16.897], [9.262, 3.984, 24.824], [0.519, 9.562, 23.002], [4.008, 1.59, 22.819], [7.33, 3.936, 19.271], [2.264, 6.793, 24.766], [1.116, 9.719, 18.509], [7.514, 1.586, 22.817], [9.101, 2.543, 20.66], [9.55, 5.295, 21.22], [4.081, 6.296, 19.896], [3.724, 1.097, 18.576], [3.595, 3.001, 14.514], [2.315, 0.341, 21.104], [4.004, 6.838, 22.802], [0.687, 9.765, 20.456], [0.518, 8.086, 24.387], [5.768, 9.232, 24.814], [2.266, 0.182, 23.3], [7.516, 9.559, 22.996], [5.768, 8.981, 20.938], [4.324, 3.723, 19.527], [4.014, 9.563, 23.003], [2.112, 0.78, 17.468], [0.516, 2.839, 24.407], [2.64, 4.802, 19.323], [9.267, 6.789, 24.754], [0.246, 3.572, 20.934], [9.266, 5.42, 23.286], [2.265, 5.426, 23.291], [5.846, 5.37, 19.394], [5.804, 1.752, 20.802], [5.769, 3.986, 24.825], [5.987, 4.81, 21.314], [0.391, 4.609, 19.177], [5.764, 6.792, 24.753], [0.518, 1.591, 22.82], [7.516, 2.837, 24.403], [1.952, 5.301, 21.222], [9.285, 10.235, 21.101], [9.264, 9.229, 24.812], [3.674, 7.003, 16.219], [7.159, 3.13, 21.126], [9.267, 0.176, 23.296], [2.438, 2.096, 15.973], [7.514, 6.832, 22.799], [3.815, 1.887, 20.388], [2.81, 9.774, 16.338], [0.893, 9.256, 9.431], [1.628, 6.13, 13.881], [9.731, 6.816, 13.801], [6.912, 7.936, 14.266], [1.585, 6.743, 18.79], [5.1, 0.931, 12.585], [5.417, 9.129, 12.87], [0.612, 3.665, 16.33], [5.67, 0.232, 16.624], [0.254, 2.488, 12.959], [7.18, 3.347, 15.025], [0.415, 1.873, 17.791], [8.841, 6.002, 18.056], [2.033, 2.921, 20.256], [9.45, 4.158, 13.99], [3.725, 8.68, 18.774], [7.518, 10.114, 18.702], [0.188, 9.124, 12.338], [7.308, 5.604, 14.031], [9.611, 1.52, 15.064], [8.601, 1.869, 18.282], [1.858, 8.22, 20.999], [3.419, 8.847, 14.223]]}, "structure_after_r2SCAN": {"cell_angstrom": [10.5, 10.5, 30.0], "elements": "O O Si Si Si Si O Si O O O Si O O O O O O O O Si Si Si Si O O O O O O O Si O O O O O O Si O Si O O O Si Si Si Si O O Si Si Si O O O Si O O O O O O Si Si Si O O O O O O Hf O O O Hf O Hf O O Hf Hf O Hf O O O O Hf O Hf Hf O O O O O O O O O O O O O O O O Hf O O Hf Hf O Hf O O O O Hf Hf Hf O Hf Hf Hf Hf O O O O O O Hf O O O O Hf Hf O O Hf O Na Na O Na O Na O La La La La O La O O O O Na O O La O Na", "tags": "010000111110011101010010010000100010011011011011111011111011000100110000112111222221222122211122112221212111111212222112121212211211222112112121111111111111111111111111", "positions_angstrom": [[1.488, 1.186, 6.974], [3.33, 1.438, 9.713], [5.208, 3.607, 6.318], [2.001, 6.512, 8.539], [0.108, 1.765, 7.668], [2.524, 10.424, 6.748], [8.84, 2.766, 11.185], [8.686, 0.205, 14.443], [2.026, 3.486, 10.524], [6.813, 2.213, 12.702], [7.248, 10.277, 14.959], [10.142, 4.735, 7.968], [2.964, 9.984, 8.267], [7.52, 0.537, 10.554], [4.681, 9.858, 10.407], [9.73, 9.406, 14.428], [0.076, 7.246, 5.174], [2.249, 8.158, 12.354], [6.92, 10.474, 6.187], [4.572, 7.398, 11.086], [5.449, 0.636, 6.52], [6.545, 5.991, 6.46], [3.338, 4.267, 11.132], [3.738, 6.014, 6.183], [5.057, 3.62, 7.934], [6.793, 4.095, 10.019], [7.717, 6.801, 5.704], [5.443, 2.107, 5.841], [2.614, 6.814, 5.35], [1.752, 9.341, 5.816], [2.207, 7.325, 9.885], [5.653, 4.68, 8.998], [9.348, 0.839, 7.159], [1.266, 7.563, 7.543], [9.55, 9.235, 10.465], [9.539, 5.99, 7.148], [3.376, 6.123, 7.768], [4.469, 4.862, 14.711], [8.329, 4.202, 10.526], [9.103, 8.836, 6.289], [5.486, 8.727, 11.322], [0.566, 1.662, 9.228], [10.342, 3.314, 7.188], [8.888, 0.642, 12.804], [8.68, 5.609, 13.199], [9.23, 7.217, 6.104], [1.851, 1.881, 10.271], [9.787, 7.853, 14.968], [4.374, 4.816, 10.003], [9.183, 4.427, 9.195], [7.899, 1.516, 11.788], [4.172, 0.146, 9.146], [2.986, 7.202, 11.342], [8.655, 5.4, 11.56], [0.747, 7.579, 15.613], [5.457, 5.873, 16.848], [4.103, 5.811, 15.982], [7.96, 9.428, 8.384], [1.434, 1.129, 11.622], [6.935, 8.505, 10.63], [6.523, 4.466, 5.892], [3.907, 4.44, 5.755], [3.986, 0.092, 6.001], [8.073, 9.533, 10.035], [1.427, 7.761, 5.926], [8.323, 10.082, 6.957], [3.912, 3.264, 12.263], [2.78, 5.645, 11.794], [5.176, 6.732, 5.993], [1.083, 5.178, 8.579], [6.45, 5.825, 8.11], [5.37, 0.556, 8.14], [3.875, 8.611, 20.078], [4.677, 1.888, 14.742], [7.424, 4.769, 22.396], [8.588, 7.497, 15.952], [2.282, 8.409, 16.876], [9.627, 8.474, 19.481], [7.425, 8.55, 23.774], [0.429, 7.303, 22.193], [3.924, 4.775, 22.405], [5.675, 5.885, 22.679], [3.922, 8.553, 23.78], [7.027, 7.395, 18.97], [5.675, 0.641, 22.687], [0.424, 4.774, 22.405], [9.174, 2.004, 24.167], [2.82, 5.058, 16.73], [2.173, 2.009, 24.175], [3.924, 3.305, 23.798], [5.674, 2.006, 24.165], [0.5, 7.16, 20.043], [7.57, 9.274, 19.758], [1.584, 4.204, 13.873], [2.174, 9.701, 24.211], [2.174, 4.453, 24.218], [8.806, 4.214, 16.538], [6.661, 2.24, 16.651], [9.171, 4.449, 24.216], [0.427, 10.028, 22.395], [3.917, 2.056, 22.212], [7.207, 4.406, 18.724], [2.173, 7.258, 24.158], [1.015, 10.015, 17.918], [7.423, 2.051, 22.21], [9.005, 3.025, 20.086], [9.497, 5.754, 20.581], [3.995, 6.73, 19.388], [3.548, 1.532, 17.951], [3.398, 3.267, 14.204], [2.228, 0.788, 20.487], [3.912, 7.304, 22.194], [0.574, 10.226, 19.87], [0.426, 8.551, 23.78], [5.676, 9.697, 24.206], [2.174, 0.647, 22.692], [7.424, 10.024, 22.388], [5.646, 9.458, 20.454], [4.277, 4.128, 18.927], [3.922, 10.028, 22.395], [1.937, 1.08, 16.893], [0.424, 3.304, 23.799], [2.597, 5.217, 18.818], [9.175, 7.254, 24.147], [0.177, 3.992, 20.343], [9.174, 5.885, 22.679], [2.174, 5.891, 22.684], [5.719, 5.814, 18.858], [5.713, 2.139, 20.208], [5.677, 4.451, 24.217], [5.854, 5.193, 20.753], [0.39, 4.968, 18.558], [5.672, 7.257, 24.145], [0.426, 2.056, 22.212], [7.424, 3.302, 23.795], [1.856, 5.758, 20.662], [9.196, 10.754, 20.496], [9.173, 9.694, 24.205], [3.578, 7.316, 15.654], [7.05, 3.55, 20.527], [9.176, 0.641, 22.688], [1.868, 2.17, 15.203], [7.422, 7.298, 22.191], [3.732, 2.3, 19.784], [2.738, 10.053, 15.813], [0.883, 9.244, 9.352], [1.561, 6.422, 13.659], [9.685, 6.884, 13.595], [6.737, 7.958, 14.348], [1.599, 7.131, 18.32], [4.973, 1.018, 12.52], [5.458, 9.217, 12.822], [0.505, 4.114, 16.058], [5.477, 0.402, 16.504], [0.211, 2.465, 13.155], [6.914, 3.565, 14.785], [0.456, 2.263, 17.575], [8.733, 6.143, 17.795], [2.036, 3.41, 19.841], [9.288, 4.217, 13.801], [3.737, 9.094, 18.2], [7.342, 10.374, 18.23], [0.27, 9.391, 12.267], [7.221, 5.778, 13.808], [9.344, 1.504, 15.16], [8.567, 2.007, 17.76], [1.8, 8.714, 20.456], [3.504, 9.03, 13.93]]}, "run_times": ["melt and quench of 2 cells with the learned potential PET-MAD, 64 runs (168 atoms): 3,001 to 10,819 s each on 4 vCPUs (AMD EPYC, Intel Xeon).", "r²SCAN relaxation, 126 runs (168 atoms): 140 to 1,086 s each on 16 vCPUs (AMD EPYC, Intel Xeon).", "HSE06 single point, 4 runs (168 atoms): 629 to 934 s each on 16 vCPUs (AMD EPYC, Intel Xeon)."]}